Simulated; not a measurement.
{"formula": "Gd4N2Se3", "space_group": "C2/m", "property": "magnetic ordering temperature, exchange couplings and magnons", "method": {"name": "r²SCAN fit to collinear orders' energies, with a classical Monte Carlo", "program": "The DFT code and UppASD 6.0.2", "known_error": "Our tests had too few crystals with such spins to give its error."}, "notes": ["The couplings are from the energies of collinear orders, with the relaxed crystal held. 25 runs were made, in cells of up to 18 atoms. The k-meshes have 24 to 48 points.", "The magnons are from linear spin-wave theory without anisotropy.", "The Curie–Weiss temperature is much rougher than an ordering temperature, and can have the wrong sign where couplings compete.", "A coupling's neighbours are the number of such pairs that an atom of its first site has, on average.", "The model lacks the coupling between spins two steps apart along a row of neighbours that repeats every 3.98 Å. Where other fits of ours had such a coupling, it made 23 of 149 otherwise stable orders unstable, so a spiral isn't ruled out for the crystal.", "With the same couplings, quantum spins S would have mean-field and Curie–Weiss temperatures (S + 1)/S times as large as these classical ones.", "The model leaves out the spins' dipolar energy, which matters where they order at a few kelvin.", "An element's sites are numbered as they come in the structure.", "The remaining notes are on the crystal's structure and ground state.", "The gap in r²SCAN is typically 20 to 30% too narrow, by our tests.", "r²SCAN can choose the wrong magnetic order, or give one to a crystal that really has none."], "caution": "Some of these results are doubtful; see the notes after them.", "values": {"neel_temperature_K": 10, "mean_field_temperature_K": 15, "curie_weiss_temperature_K": -21, "model_keeps_the_order": true, "magnon_bandwidth_meV": 1.4, "fastest_magnon_speed_km_per_s": 0.65, "slowest_magnon_speed_km_per_s": 0.25, "mean_spins_with_what_they_induce_μB": {"Gd1": 7.0, "Gd2": 7.0}, "chief_couplings": [{"pair": "Gd1–Gd1", "distance_Å": 3.45, "neighbours": 2, "spins": "opposed", "J_meV": -0.35}, {"pair": "Gd1–Gd1", "distance_Å": 3.98, "neighbours": 2, "spins": "parallel", "J_meV": -0.5}, {"pair": "Gd1–Gd1", "distance_Å": 5.43, "neighbours": 1, "spins": "opposed", "J_meV": -0.12}, {"pair": "Gd1–Gd1", "distance_Å": 6.01, "neighbours": 1, "spins": "opposed", "J_meV": -0.34}, {"pair": "Gd1–Gd2", "distance_Å": 3.73, "neighbours": 2, "spins": "opposed", "J_meV": -0.47}, {"pair": "Gd1–Gd2", "distance_Å": 3.99, "neighbours": 1, "spins": "parallel", "J_meV": -0.07}, {"pair": "Gd1–Gd2", "distance_Å": 4.39, "neighbours": 1, "spins": "opposed", "J_meV": -0.24}, {"pair": "Gd1–Gd2", "distance_Å": 4.61, "neighbours": 2, "spins": "parallel", "J_meV": -0.23}, {"pair": "Gd1–Gd2", "distance_Å": 5.63, "neighbours": 2, "spins": "parallel", "J_meV": -0.02}, {"pair": "Gd1–Gd2", "distance_Å": 5.92, "neighbours": 2, "spins": "opposed", "J_meV": -0.79}, {"pair": "Gd2–Gd2", "distance_Å": 3.98, "neighbours": 2, "spins": "parallel", "J_meV": 0.13}, {"pair": "Gd2–Gd2", "distance_Å": 4.3, "neighbours": 1, "spins": "opposed", "J_meV": -0.07}, {"pair": "Gd2–Gd2", "distance_Å": 4.42, "neighbours": 2, "spins": "opposed", "J_meV": -0.29}, {"pair": "Gd2–Gd2", "distance_Å": 5.86, "neighbours": 2, "spins": "opposed", "J_meV": -0.88}]}, "structure": {"cell": {"a": 13.446, "b": 3.976, "c": 10.41, "beta": 130.22}, "sites": [["Gd", "4i", 0.2461, 0, 0.3612], ["Gd", "4i", 0.442, 0, 0.1501], ["N", "4i", 0.351, 0, 0.6384], ["Se", "2a", 0, 0, 0], ["Se", "4i", 0.1635, 0, 0.7699]], "relaxed_in": "r²SCAN", "starting_structure": "a calculated one, made by putting other elements into a structure from the Materials Project or the Crystallography Open Database and relaxing it with the learned potential PET-OMat"}, "ground_state": {"method": "r²SCAN", "program": "dft", "energy_above_hull_meV_per_atom": 0, "magnetic_order": "antiferromagnetic"}, "notes_on_the_results": {"notes": ["They are fitted to E = −Σ J e·e over pairs of unit vectors, so a positive J favours parallel spins. There are 16 couplings, out to 6.7 Å, which take in those of longer bonds. Of the couplings, 2 are too small to tell from none, and taken as none. The fit has no separate term for one bond within that reach, at 6.60 Å, so its coupling is either missing or taken in by others. The fit misses the energies by 0.02 meV per spin, where those energies span 4.5 meV per spin.", "All of one atom's couplings add up to: Gd1 +2.34, Gd2 +4.84 meV. In such a sum each counts as positive where it favours this order. In the model, parallel spins lie 4.5 meV per spin above this order, with the structure held.", "In the model this order is stable against every small turn, so no spiral, canting or other order lies lower.", "The remaining notes are on the crystal's structure and ground state.", "In rougher runs, whose k-points may differ, another magnetic order lies only 2.5 meV per Gd above the one that is given, and has a gap in r²SCAN that is about 0.4 eV narrower."]}, "run_times": {"this_property": ["r²SCAN single point, 16 runs (spin-polarised): from 23 s (9 atoms, 48 k-points) to 68 s (18 atoms, 24 k-points) on 4 vCPUs (Intel Xeon), summing to 10 min.", "r²SCAN single point, 9 runs (18 atoms, 24 k-points, spin-polarised): 6 to 47 s each on 16 vCPUs, summing to 2.6 min.", "UppASD, classical Heisenberg Monte Carlo temperature scan with the model's ground state and spin waves (4 spins and 33 couplings per cell, supercells of some thousands of spins): 19 s on 16 vCPUs (AMD EPYC).", "Together these used 89 vCPU-minutes."]}}